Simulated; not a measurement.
{"formula": "Mn3Co", "space_group": "I4/mmm", "property": "plasma frequency and Fermi velocity", "method": {"name": "r²SCAN", "program": "The DFT code and BoltzTraP2 26.3.1", "known_error": "In our tests on 28 metals, its plasma frequencies missed the measured ones by 13% in the median and were mostly too high, most of all in the magnets Fe and FeSn, at 1.7 and 2.6 times the measured."}, "notes": ["BoltzTraP2 interpolated the bands from 1183 irreducible k-points. The sums over the Fermi surface are at 300 K, without spin–orbit coupling. The plasma frequency is Drude's, unscreened. All electrons are taken to have one mean free path λ, which isn't calculated. Correlations that make electrons heavier are left out.", "These are the figures of the magnetic order that is given, and can change much with that order.", "The remaining notes are on the crystal's structure and ground state.", "r²SCAN puts the magnetic metals Cr, Fe and Co too low in energy beside many of their compounds, so one that has been made can seem unstable, most of all where that element is among its competing phases.", "r²SCAN can give a metal moments that are too large, or that the real one lacks, and can choose the wrong order.", "r²SCAN's large moments on Mn made several metals' volumes over 5% too large in our tests."], "caution": "The crystal's structure or ground state is in some doubt; see the notes after the results.", "values": {"plasma_frequency_eV": 2.95, "rms_fermi_velocity_1e5_m_per_s": 3.2, "resistivity_times_mean_free_path_1e-16_ohm_m2": 19.2, "lowest_plasma_frequency_eV": 2.05, "highest_plasma_frequency_eV": 3.31, "resistivity_times_mean_free_path_along_best_axis_1e-16_ohm_m2": 15.5, "resistivity_times_mean_free_path_along_worst_axis_1e-16_ohm_m2": 36.5, "spin_polarisation_of_current_percent": 70}, "structure": {"cell": {"a": 4.038, "c": 12.724}, "sites": [["Mn", "4c", 0, 0.5, 0], ["Mn", "4d", 0, 0.5, 0.25], ["Mn", "4e", 0, 0, 0.1302], ["Co", "4e", 0, 0, 0.3769]], "relaxed_in": "r²SCAN", "starting_structure": "a calculated one from the Alexandria database"}, "ground_state": {"method": "r²SCAN", "program": "dft", "energy_above_hull_meV_per_atom": 71, "magnetic_order": "ferrimagnetic"}, "notes_on_the_results": {"notes": ["The plasma frequency is 3.31 eV in the ab plane and 2.05 along c, with a root mean square of 2.95.", "The resistivity times λ is 15.5 × 10⁻¹⁶ Ω m² in the ab plane and 36.5 along c, with a harmonic mean of 19.2.", "The mean plasma frequency is 2.72 eV for the majority spin and 1.14 eV for the minority spin, which add in squares. In these sums the two spins have 0.34 and 0.08 states per eV and atom, with root-mean-square velocities of 3.26 and 2.90 × 10⁵ m/s. With one relaxation time, the current's spin polarisation is 70%, in favour of the majority spin.", "The remaining notes are on the crystal's structure and ground state.", "The crystal's relaxation moved far from the starting structure.", "Another structure of this formula, one from the Materials Project in space group Cmcm, lies 7 meV per atom below the crystal."]}, "run_times": {"this_property": ["r²SCAN single point with band energies, 9 runs (8 atoms, 864 k-points, spin-polarised): from 13 s (bands at 87 k-points) to 32 s (bands at 394 k-points) on 16 vCPUs, summing to 3.0 min.", "BoltzTraP2, band interpolation and Boltzmann transport, 4 runs (8 atoms, 11 bands): from 5 s (87 irreducible k-points) to 11 s (1,183 irreducible k-points) on 4 vCPUs (AMD EPYC), summing to 28 s.", "Together these used 50 vCPU-minutes."]}}